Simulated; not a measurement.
{"formula": "KLi2Bi3S6", "space_group": "C2/m", "property": "refractive index and optical absorption", "method": {"name": "r²SCAN with spin–orbit coupling, by independent particles, with the shift that would give HSE06's gap without the coupling, and without excitons, local fields or phonons", "program": "dft", "known_error": "In our tests it missed 15 measured gaps of compounds of Tl, Pb or Bi by 0.4 eV on average, mostly too low, and eight refractive indices were 4% too high."}, "notes": ["Each transition is smeared by 0.1 eV, which limits how well an onset is placed.", "The remaining notes are on the crystal's structure and ground state.", "Without spin–orbit coupling, the gap in r²SCAN of a compound of Pb, Bi or Po can be far wider than the real one, as it is in PbTe and Bi₂Te₃.", "With spin–orbit coupling a gap in r²SCAN is usually too narrow, so it needn't be nearer the real one than the gap without."], "caution": "Some of these results are doubtful; see the notes after them.", "values": {"refractive_index_at_long_wavelengths": 2.95, "electronic_permittivity": 8.73, "refractive_index_at_589_nm": 3.6, "refractive_index_at_589_nm_by_polarisation": {"at 31° from a": 3.15, "at 43° from c": 3.74, "along b": 3.86}, "birefringence_at_long_wavelengths": 0.309, "birefringence_at_589_nm": 0.702, "abbe_number": null, "onset_of_direct_absorption_at_1_per_μm_eV": 1.72, "onset_above_band_gap_eV": 0.33, "onset_of_direct_absorption_at_10_per_μm_eV": 2.28, "direct_absorption_at_589_nm_per_μm": 4.9, "efficiency_of_an_ideal_solar_cell_0.5_μm_thick_by_direct_absorption_percent": 22.0}, "structure": {"cell": {"a": 17.369, "b": 4.048, "c": 8.467, "beta": 102.37}, "sites": [["K", "2a", 0, 0, 0], ["Li", "4i", 0.3362, 0, 0.712], ["Bi", "2c", 0, 0, 0.5], ["Bi", "4i", 0.3325, 0, 0.1711], ["S", "4i", 0.1697, 0, 0.6124], ["S", "4i", 0.178, 0, 0.102], ["S", "4i", 0.4844, 0, 0.7198]], "relaxed_in": "r²SCAN", "starting_structure": "a calculated one from the Alexandria database"}, "ground_state": {"method": "r²SCAN", "program": "dft", "energy_above_hull_meV_per_atom": 28, "magnetic_order": "none"}, "notes_on_the_results": {"notes": ["Every transition is moved up by 0.35 eV, which without the coupling would make the least direct gap 2.17 eV, as in HSE06. The coupling narrows r²SCAN's least direct gap by 0.55 eV, to 1.27 eV, which the shift makes 1.63 eV. It narrows r²SCAN's band gap by 0.54 eV, and the same change turns the 1.93 eV in HSE06 into 1.39 eV.", "The absorption at 589 nm is rough: near that height above the edge, a sum on this k-mesh without the coupling is up to 30% off the converged absorption. The absorption that is given below without the coupling is the converged one.", "The polarisations' onsets lie close together: their spread, from where one reaches 1 per μm to where all do, is 0.06 eV.", "Up to 9 eV, the mean ε₂, smoothed by 0.1 eV, has a peak of 12 at 3.7 eV.", "Light of 589 nm lies above the direct gap, so the index there is the real part of a complex one, which we haven't tested and which can change fast with the wavelength. The mean index rises by 0.3023 from 656 to 486 nm, for an Abbe number of 8.6, which doesn't count, since the crystal absorbs at or near those wavelengths.", "Sunlight (AM1.5G) offers 33.1 mA/cm² above the band gap of 1.39 eV, of which a film 500 nm thick on a mirror, with no reflection at its front, absorbs 22.0 by direct transitions. With only the radiative loss of a perfect absorber with that gap, a film's efficiency would be 22.0%.", "Without the coupling, by the same functional and shift, absorption would reach 1 per μm at 2.50 eV, which is 0.57 eV above its band gap of 1.93 eV; the spread between polarisations would be 0.34 eV; the index at 589 nm would be 3.16; a film's efficiency would be 11.5%."]}, "run_times": {"this_property": ["r²SCAN single point (12 atoms, 36 k-points): 9 s on 4 vCPUs (Intel Xeon).", "HSE06 single point with band energies (12 atoms, 36 k-points, bands at 4 k-points): 34 s on 16 vCPUs (AMD EPYC).", "r²SCAN+SOC single point with band energies (12 atoms, 36 k-points, with a search for the band edges over many further k-points): 13 s on 16 vCPUs (Intel Xeon).", "r²SCAN+SOC single point with independent-particle optics (12 atoms, 60 k-points, 1,620-point k-mesh for the optics, 204 bands): 3.5 min on 16 vCPUs (AMD EPYC).", "r²SCAN single point with independent-particle optics (12 atoms, 60 k-points, 1,620-point k-mesh for the optics, 102 bands): 25 s on 16 vCPUs (AMD EPYC).", "r²SCAN single point with independent-particle optics (12 atoms, 80 k-points, 40-point k-mesh for the optics, 102 bands, k·p interpolation between the k-points): 63 s on 4 vCPUs (Intel Xeon).", "Together these used 80 vCPU-minutes."]}}